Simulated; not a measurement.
{"formula": "Y2PdGa", "space_group": "Amm2", "property": "plasma frequency and Fermi velocity", "method": {"name": "r²SCAN", "program": "The DFT code and BoltzTraP2 26.3.1", "known_error": "In our tests on 28 metals, its plasma frequencies missed the measured ones by 13% in the median and were mostly too high, most of all in the magnets Fe and FeSn, at 1.7 and 2.6 times the measured."}, "notes": ["BoltzTraP2 interpolated the bands from 369 irreducible k-points. The sums over the Fermi surface are at 300 K, without spin–orbit coupling. The plasma frequency is Drude's, unscreened. All electrons are taken to have one mean free path λ, which isn't calculated. Correlations that make electrons heavier are left out."], "values": {"plasma_frequency_eV": 2.94, "rms_fermi_velocity_1e5_m_per_s": 3.42, "resistivity_times_mean_free_path_1e-16_ohm_m2": 21.5, "lowest_plasma_frequency_eV": 2.07, "highest_plasma_frequency_eV": 4.05, "resistivity_times_mean_free_path_along_best_axis_1e-16_ohm_m2": 13.0, "resistivity_times_mean_free_path_along_worst_axis_1e-16_ohm_m2": 34.7}, "structure": {"cell": {"a": 4.469, "b": 3.745, "c": 11.031}, "sites": [["Y", "2a", 0, 0, 0], ["Y", "2b", 0.5, 0, 0.2809], ["Pd", "2a", 0, 0, 0.7136], ["Ga", "2b", 0.5, 0, 0.5618]], "relaxed_in": "r²SCAN", "starting_structure": "a calculated one from the Open Quantum Materials Database"}, "ground_state": {"method": "r²SCAN", "program": "dft", "energy_above_hull_meV_per_atom": 46, "magnetic_order": "none"}, "notes_on_the_results": {"notes": ["The plasma frequency is 4.05 eV along b, 2.30 along a and 2.07 along c, with a root mean square of 2.94. On their own k-mesh, these sums have 0.65 states per eV and atom at the Fermi level.", "The resistivity times λ is 13.0 × 10⁻¹⁶ Ω m² along b, 29.5 along a and 34.7 along c, with a harmonic mean of 21.5."]}, "run_times": {"this_property": ["r²SCAN single point with band energies, 3 runs (4 atoms, 480 k-points): from 18 s (bands at 136 k-points) to 26 s (bands at 320 k-points) on 4 vCPUs (AMD EPYC), summing to 68 s.", "BoltzTraP2, band interpolation and Boltzmann transport, 2 runs (4 atoms, 4 bands): 3 s (136 irreducible k-points) and 3 s (369 irreducible k-points) on 4 vCPUs (AMD EPYC).", "Together these used 4.9 vCPU-minutes."]}}